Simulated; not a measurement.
{"material": "amorphous SiO₂/largely crystalline HfO₂ with an oxide layer of 50% Nb and 50% Sc, at 10.9×10¹⁴ cations/cm²", "family": "thinner and thicker dipole layers between amorphous silica and largely crystalline hafnia", "design": {"dopant": "Nb", "codopant": "Sc", "share": 50, "cations": 12}, "added_cations_1e14_per_cm2": {"Nb": 5.44, "Sc": 5.44}, "method": "Learned potentials made this structure. NEP89 quenched the two films, and PET-MAD relaxed them, and then, with every mass set to 25 u, melted the middle of the stack at 5000 K, held it at 3200 K for 4.5 ps, cooled it to 1400 K in 9 ps and then to 100 K, and relaxed it. r²SCAN at 500 eV (PAW, Γ point, dipole correction) then relaxed it for up to 12 steps, towards 0.12 eV/Å. Atoms tagged 0 stayed where the potentials put them, and those tagged 2 moved as one body. The undoped stacks' and crystalline oxides' values were calculated beforehand in the DFT code, with the same PAW files. A threshold shift is the vacuum step of a blank, which is the same stack with a layer of HfO₂, less this stack's. The blank's layer has as many cations as this one. What HSE06 adds to the blank is taken from a blank with eight. No cell was tested for whether bonds still join the silica to the hafnia.", "check_against_measurements": "At this dose the method failed its check. With La, Al and Y, mean shifts from the blank were 0.37 V off, where predicting no shift gives 0.29, though the three came out in the measured order. From the stack with no layer, which wasn't the check's zero, they were 0.20 V off. The measured values were interpolated or scaled from other doses, and the other elements and quantities are unchecked at this one. No measured shift was compared for Nb. Measured with Sc alone, in other stacks: −0.05 V for a whole film of its oxide, with fixed charge taken out (Adachi et al., ECS Transactions 11(4), 157, 2007).", "limits": "There is no silicon channel, gate metal or fixed charge, and the layer was put at the interface by hand. The potentials have no explicit long-range electrostatics. PET-MAD's energies favour large dipoles more than r²SCAN's do, so it probably exaggerates differences between layers. The slab's free faces can set its gap. The melt's height is fixed by an assumed volume for each oxide, which the added thickness mostly repeats.", "note": "This is one small glass. Its step scatters from glass to glass by 0.6 to 1.2 V, depending on the layer, so only the mean of many is a prediction. A state's shares are as the DFT code divides it among the atoms, and another division would give other shares.", "zero_of_the_shifts": "The blank only adds HfO₂ to HfO₂, which should shift nothing, yet its vacuum step lies 0.41 ± 0.05 V from that of the stack with no layer, for an unknown cause. So the zero of these shifts is unsure by about that much, and those from the blank were mostly more negative than the measured ones. This layer's mean shift is negative from the blank and positive from the stack with no layer, so the calculation doesn't show which way it moves a threshold.", "threshold_shift_of_all_cells_V": {"mean": -0.199, "standard_error": 0.065, "cells": 128, "mean_from_the_stack_with_no_layer": 0.211}, "r2SCAN": {"vacuum_step_hafnia_less_silica_eV": -1.326, "slab_gap_eV": 3.32, "highest_filled_state_shares": {"Si": 0.0, "O": 0.96, "Hf": 0.04, "Nb": 0.0, "Sc": 0.0}, "lowest_empty_state_shares": {"Si": 0.01, "O": 0.31, "Hf": 0.02, "Nb": 0.62, "Sc": 0.03}, "threshold_shift_V": -0.127, "largest_force_left_eV_per_angstrom": 0.117, "dopants": {"Nb": {"effective_coordination_number": 4.83, "oxygen_bond_angstrom": 1.928, "share_of_its_oxygens_on_Si": 0.41, "share_of_its_oxygens_on_Hf": 0.34}, "Sc": {"effective_coordination_number": 5.29, "oxygen_bond_angstrom": 2.09, "share_of_its_oxygens_on_Si": 0.28, "share_of_its_oxygens_on_Hf": 0.62}}, "Si_O_Si_bridges": 41, "oxygens_on_one_Si": 15, "O_O_bonds": 0}, "structure_from_the_learned_potentials": {"cell_angstrom": [10.5, 10.5, 31.0], "elements": "Si O O O O Si O Si O O O O O O O O Si O O O O Si Si O Si Si Si Si O O O O O O O O O Si O O O Si Si O O O Si O Si Si Si Si O O Si O O O O O O O Si Si O O Si Si O Si O O O O O O O Hf O O O O O O Hf Hf Hf Hf Hf Hf Hf O O Hf Hf Hf Hf Hf Hf Hf Hf Hf Hf O O O O O Hf O O O Hf O O Hf O O O O O O O O O O O O O Hf O O Hf O O O O O Hf O O O O O Nb O O O O O O Sc Nb Sc O Sc O O O O O O O Nb Sc O O O Nb O Nb O O Sc Nb O O O Sc O", "tags": "000001100110010111111111100010001000000110111110011101001001010011111110221112121112121112222121111112212212211121221112221222122211222211122112111111111111111111111111111111111111", "positions_angstrom": [[9.438, 1.567, 7.565], [3.667, 6.087, 7.724], [10.252, 8.343, 5.944], [7.912, 2.169, 7.718], [0.241, 3.894, 8.846], [0.781, 7.235, 11.682], [8.901, 8.038, 17.945], [0.986, 3.529, 7.473], [6.335, 0.138, 7.479], [6.898, 5.273, 11.208], [5.211, 10.242, 11.404], [3.45, 8.221, 9.248], [4.907, 9.695, 5.588], [1.507, 2.104, 10.893], [9.073, 8.654, 8.444], [2.171, 2.876, 13.341], [8.987, 3.77, 16.327], [6.797, 1.728, 11.903], [1.006, 5.916, 10.722], [6.028, 9.261, 14.2], [0.616, 6.89, 13.273], [6.35, 6.731, 10.806], [7.09, 2.446, 13.366], [2.245, 1.096, 17.961], [10.318, 5.067, 9.921], [6.342, 1.71, 7.835], [2.511, 9.424, 8.658], [1.383, 8.343, 6.148], [7.387, 9.442, 12.159], [2.467, 2.821, 7.595], [5.47, 8.047, 7.528], [5.261, 2.635, 7.018], [7.868, 3.804, 13.124], [9.355, 0.16, 6.784], [1.267, 4.969, 6.799], [10.402, 2.577, 6.709], [9.43, 6.233, 9.184], [3.481, 10.419, 5.999], [10.253, 1.352, 8.959], [1.708, 10.283, 9.75], [5.287, 6.394, 9.652], [2.72, 5.62, 6.478], [4.654, 9.102, 15.126], [9.397, 4.411, 11.087], [5.843, 1.678, 9.448], [5.681, 7.564, 11.998], [2.589, 1.902, 12.113], [7.583, 8.795, 6.199], [6.082, 9.27, 6.664], [5.459, 1.303, 10.997], [5.647, 9.097, 12.559], [9.014, 7.684, 9.711], [2.229, 6.995, 5.714], [10.025, 0.408, 11.312], [9.071, 9.065, 6.855], [2.196, 9.582, 5.429], [8.307, 1.41, 13.91], [1.453, 8.596, 7.754], [3.56, 4.339, 5.811], [7.484, 7.678, 10.159], [3.37, 10.364, 7.64], [9.992, 8.031, 10.988], [4.518, 7.212, 8.537], [3.714, 2.834, 6.498], [5.535, 1.499, 17.134], [5.353, 4.285, 17.547], [2.489, 9.316, 12.93], [8.226, 4.972, 12.091], [1.962, 8.35, 11.733], [0.641, 0.915, 10.214], [4.103, 2.081, 11.506], [3.457, 1.497, 5.568], [0.382, 9.812, 23.544], [3.886, 2.038, 23.753], [9.561, 9.585, 13.963], [6.642, 6.791, 17.917], [5.95, 8.095, 21.888], [7.385, 0.566, 25.133], [5.533, 2.92, 21.966], [7.381, 9.812, 23.546], [7.002, 9.654, 19.038], [0.116, 9.939, 16.772], [1.874, 2.983, 21.966], [5.633, 6.973, 25.564], [7.228, 6.258, 21.678], [3.884, 0.564, 25.132], [5.863, 0.788, 19.021], [2.303, 10.243, 19.529], [0.2, 1.067, 21.726], [2.133, 8.403, 24.029], [9.134, 3.156, 24.049], [9.132, 4.53, 25.518], [2.134, 1.716, 25.568], [5.345, 4.386, 19.557], [5.634, 8.403, 24.029], [7.488, 9.387, 21.093], [0.693, 2.343, 18.138], [3.693, 2.07, 21.396], [0.465, 8.132, 17.769], [0.363, 4.405, 21.41], [3.703, 7.064, 21.055], [7.382, 5.822, 25.143], [3.883, 5.823, 25.143], [5.319, 5.706, 21.242], [9.132, 6.972, 25.564], [5.632, 9.777, 25.496], [9.42, 2.34, 17.117], [2.131, 4.53, 25.517], [5.634, 3.155, 24.049], [6.575, 2.564, 19.549], [2.057, 6.692, 17.194], [2.389, 9.089, 17.669], [0.383, 5.822, 25.142], [7.424, 5.014, 19.975], [3.881, 4.563, 23.564], [0.384, 0.566, 25.132], [8.81, 0.476, 21.393], [4.059, 0.803, 19.818], [2.098, 8.099, 21.925], [0.382, 4.564, 23.562], [5.633, 4.531, 25.517], [7.384, 4.564, 23.562], [1.828, 5.837, 20.948], [0.384, 2.041, 23.753], [9.136, 9.775, 25.497], [2.132, 6.972, 25.562], [2.183, 0.486, 21.488], [3.883, 7.286, 23.747], [0.382, 7.286, 23.745], [9.134, 8.402, 24.029], [6.25, 0.484, 21.111], [9.224, 8.474, 21.98], [2.135, 3.155, 24.049], [9.134, 1.715, 25.571], [7.383, 7.286, 23.746], [7.385, 2.04, 23.754], [3.822, 6.043, 19.154], [0.08, 6.552, 19.134], [0.298, 7.494, 21.092], [5.636, 1.715, 25.571], [2.134, 9.777, 25.497], [9.487, 5.847, 21.618], [0.662, 8.962, 19.718], [3.878, 9.811, 23.544], [5.48, 3.014, 16.15], [3.67, 3.443, 19.98], [3.742, 7.688, 15.495], [7.455, 3.492, 15.881], [0.121, 7.299, 15.816], [1.769, 8.967, 14.36], [3.713, 8.546, 19.744], [2.108, 0.057, 16.202], [8.737, 0.012, 12.628], [3.884, 7.662, 17.775], [4.025, 8.925, 13.22], [7.37, 2.083, 21.416], [7.848, 10.415, 16.475], [8.937, 4.986, 17.424], [9.424, 2.92, 21.889], [0.543, 3.825, 19.516], [2.206, 5.32, 14.675], [3.834, 10.453, 15.352], [3.601, 3.136, 15.656], [1.766, 3.443, 15.172], [9.291, 7.468, 14.226], [1.655, 3.881, 17.208], [5.77, 2.496, 14.233], [2.318, 0.371, 12.601], [8.208, 6.261, 18.647], [0.452, 1.162, 19.771], [1.864, 7.059, 15.093], [1.001, 1.688, 15.601], [7.817, 7.721, 15.546], [1.856, 5.259, 18.727], [7.319, 8.738, 16.955], [10.21, 3.998, 15.265], [5.36, 8.91, 16.745], [8.556, 6.306, 12.891], [9.509, 0.674, 15.748], [7.852, 7.465, 20.246]]}, "structure_after_r2SCAN": {"cell_angstrom": [10.5, 10.5, 31.0], "elements": "Si O O O O Si O Si O O O O O O O O Si O O O O Si Si O Si Si Si Si O O O O O O O O O Si O O O Si Si O O O Si O Si Si Si Si O O Si O O O O O O O Si Si O O Si Si O Si O O O O O O O Hf O O O O O O Hf Hf Hf Hf Hf Hf Hf O O Hf Hf Hf Hf Hf Hf Hf Hf Hf Hf O O O O O Hf O O O Hf O O Hf O O O O O O O O O O O O O Hf O O Hf O O O O O Hf O O O O O Nb O O O O O O Sc Nb Sc O Sc O O O O O O O Nb Sc O O O Nb O Nb O O Sc Nb O O O Sc O", "tags": "000001100110010111111111100010001000000110111110011101001001010011111110221112121112121112222121111112212212211121221112221222122211222211122112111111111111111111111111111111111111", "positions_angstrom": [[9.438, 1.567, 7.565], [3.667, 6.087, 7.724], [10.252, 8.343, 5.944], [7.912, 2.169, 7.718], [0.241, 3.894, 8.846], [0.834, 7.243, 11.591], [9.069, 7.905, 17.78], [0.986, 3.529, 7.473], [6.335, 0.138, 7.479], [6.957, 5.196, 11.112], [5.316, 10.168, 11.294], [3.45, 8.221, 9.248], [4.907, 9.695, 5.588], [1.599, 2.108, 10.799], [9.073, 8.654, 8.444], [2.258, 2.852, 13.21], [9.062, 3.605, 16.177], [6.922, 1.606, 11.876], [1.052, 5.934, 10.631], [6.127, 9.158, 14.096], [0.701, 6.861, 13.17], [6.382, 6.652, 10.751], [7.184, 2.383, 13.34], [2.434, 1.022, 17.784], [10.342, 5.075, 9.896], [6.342, 1.71, 7.835], [2.511, 9.424, 8.658], [1.383, 8.343, 6.148], [7.469, 9.342, 12.069], [2.467, 2.821, 7.595], [5.47, 8.047, 7.528], [5.261, 2.635, 7.018], [7.908, 3.76, 13.056], [9.355, 0.16, 6.784], [1.267, 4.969, 6.799], [10.402, 2.577, 6.709], [9.43, 6.233, 9.184], [3.481, 10.419, 5.999], [10.253, 1.352, 8.959], [1.712, 10.274, 9.74], [5.284, 6.356, 9.624], [2.72, 5.62, 6.478], [4.779, 8.997, 15.036], [9.47, 4.372, 11.064], [5.9, 1.679, 9.439], [5.742, 7.461, 11.971], [2.686, 1.873, 12.003], [7.583, 8.795, 6.199], [6.082, 9.27, 6.664], [5.56, 1.241, 10.966], [5.728, 9.018, 12.46], [9.015, 7.68, 9.701], [2.229, 6.995, 5.714], [10.101, 0.432, 11.318], [9.071, 9.065, 6.855], [2.196, 9.582, 5.429], [8.39, 1.353, 13.876], [1.453, 8.596, 7.754], [3.56, 4.339, 5.811], [7.48, 7.64, 10.108], [3.37, 10.364, 7.64], [10.012, 8.04, 10.961], [4.518, 7.212, 8.537], [3.714, 2.834, 6.498], [5.63, 1.35, 16.992], [5.523, 4.168, 17.363], [2.582, 9.294, 12.824], [8.271, 4.92, 12.025], [2.013, 8.35, 11.631], [0.675, 0.93, 10.189], [4.213, 2.033, 11.456], [3.457, 1.497, 5.568], [0.663, 9.682, 23.373], [4.167, 1.908, 23.581], [9.611, 9.551, 13.887], [6.845, 6.649, 17.853], [6.256, 7.982, 21.742], [7.666, 0.436, 24.962], [5.825, 2.796, 21.797], [7.662, 9.682, 23.374], [7.197, 9.489, 18.896], [0.247, 9.888, 16.713], [2.16, 2.857, 21.791], [5.914, 6.842, 25.392], [7.469, 6.122, 21.529], [4.165, 0.434, 24.96], [6.106, 0.659, 18.842], [2.521, 10.156, 19.33], [0.457, 0.915, 21.568], [2.414, 8.273, 23.857], [9.414, 3.026, 23.877], [9.412, 4.4, 25.346], [2.415, 1.586, 25.397], [5.594, 4.27, 19.366], [5.914, 8.272, 23.857], [7.734, 9.265, 20.932], [0.833, 2.196, 17.973], [3.98, 1.903, 21.236], [0.616, 8.06, 17.637], [0.624, 4.253, 21.252], [3.884, 6.888, 20.821], [7.663, 5.692, 24.972], [4.163, 5.693, 24.971], [5.547, 5.628, 21.015], [9.413, 6.841, 25.392], [5.912, 9.647, 25.324], [9.529, 2.209, 16.993], [2.412, 4.4, 25.346], [5.915, 3.024, 23.878], [6.836, 2.43, 19.343], [2.172, 6.605, 17.032], [2.547, 9.0, 17.484], [0.664, 5.692, 24.97], [7.677, 4.855, 19.866], [4.162, 4.432, 23.392], [0.665, 0.436, 24.96], [9.067, 0.354, 21.202], [4.302, 0.642, 19.63], [2.344, 7.931, 21.76], [0.663, 4.434, 23.39], [5.914, 4.401, 25.346], [7.664, 4.434, 23.391], [2.026, 5.706, 20.72], [0.664, 1.911, 23.582], [9.417, 9.645, 25.325], [2.413, 6.842, 25.39], [2.436, 0.353, 21.314], [4.164, 7.156, 23.575], [0.663, 7.155, 23.574], [9.414, 8.271, 23.857], [6.505, 0.374, 20.937], [9.495, 8.367, 21.819], [2.416, 3.025, 23.877], [9.415, 1.584, 25.399], [7.664, 7.155, 23.574], [7.666, 1.91, 23.583], [3.979, 5.881, 18.943], [0.218, 6.418, 18.96], [0.521, 7.358, 20.943], [5.917, 1.585, 25.399], [2.415, 9.647, 25.325], [9.747, 5.7, 21.471], [0.899, 8.819, 19.578], [4.159, 9.681, 23.372], [5.518, 2.862, 16.01], [3.981, 3.273, 19.838], [3.854, 7.585, 15.323], [7.551, 3.295, 15.709], [0.236, 7.262, 15.68], [1.87, 8.938, 14.253], [3.894, 8.392, 19.54], [2.241, -0.031, 16.032], [8.76, -0.022, 12.551], [4.013, 7.533, 17.609], [4.11, 8.887, 13.084], [7.645, 1.982, 21.208], [7.949, 10.255, 16.371], [9.046, 4.828, 17.264], [9.698, 2.775, 21.727], [0.751, 3.671, 19.359], [2.276, 5.243, 14.55], [3.995, 10.366, 15.253], [3.651, 3.016, 15.556], [1.808, 3.355, 15.022], [9.373, 7.435, 14.112], [1.721, 3.781, 17.034], [5.794, 2.401, 14.096], [2.417, 0.35, 12.499], [8.449, 6.12, 18.527], [0.686, 1.004, 19.609], [1.967, 6.986, 14.948], [1.095, 1.578, 15.448], [7.904, 7.562, 15.426], [1.979, 5.147, 18.524], [7.445, 8.572, 16.859], [10.284, 3.863, 15.114], [5.48, 8.746, 16.632], [8.608, 6.268, 12.79], [9.601, 0.544, 15.645], [8.136, 7.323, 20.12]]}, "run_times": ["melt and quench of 2 cells with the learned potential PET-MAD, 64 runs (180 atoms): 2,268 to 5,567 s each on 4 vCPUs (AMD EPYC, Intel Xeon).", "r²SCAN relaxation, 128 runs (180 atoms): 93 to 1,139 s each on 16 vCPUs (AMD EPYC, Intel Xeon).", "HSE06 single point, 4 runs (180 atoms): 490 to 1,133 s each on 16 vCPUs (AMD EPYC, Intel Xeon)."]}